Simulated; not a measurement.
{"formula": "Sr2HoTaO6", "space_group": "P2_1/c", "property": "elastic stiffness", "method": {"name": "r²SCAN, from the stresses under strains of about 1% with the atoms relaxed, at 0 K", "program": "our DFT code", "known_error": "In our tests of r²SCAN on semiconductors and insulators without moments, the bulk modulus was typically 6% from the measured one (167 crystals), and the shear modulus 4%, mostly too high (57)."}, "notes": ["The constants are the independent ones, in Voigt's notation, with x along a and y in the plane of a and b.", "The first three moduli are a polycrystal's, as Hill's means of Reuss's and Voigt's bounds, and they give the sound speeds and the Debye temperature. The hydrostatic bulk modulus is a single crystal's, in the limit of zero pressure. The minimum conductivity is Cahill's estimate of what vibrations alone would carry in the same solid fully disordered, at high temperature, and isn't the crystal's.", "An elastically stable crystal can still have unstable vibrations.", "With 4f held in the core, any softening from those electrons' order or their response to a strain is left out. In our tests on 19 such crystals of trivalent lanthanides, eight of them elements, the bulk modulus was typically 4% from the measured one.", "The values leave out spin–orbit coupling.", "The remaining notes are on the crystal's structure and ground state.", "Ho is calculated as trivalent, with its 4f electrons held in the core, so their moment and levels are left out. Its PAW file is pslibrary's, regenerated with an added f projector that was set by agreement with VASP.", "The gap in r²SCAN is usually too narrow, but the 4f levels that are left out, above all Pr's and Tb's, can really lie inside a wide gap, and make the real one narrower still.", "The ground state's values with spin–orbit coupling are our DFT code's without it, plus the changes that VASP finds in r²SCAN, since our DFT code can't add it with our PAW files that hold 4f electrons in the core."], "values": {"bulk_modulus_GPa": 153, "shear_modulus_GPa": 82.7, "young_modulus_GPa": 210, "poisson_ratio": 0.27, "elastically_stable": true, "elastic_constants_GPa": {"C11": 251, "C12": 119, "C13": 93.8, "C22": 255, "C23": 84.1, "C33": 281, "C44": 84.5, "C55": 76.7, "C66": 93.7, "C15": -1.3, "C25": 5.9, "C35": -7.1, "C46": 6.0}, "density_g_per_cm3": 7.32, "hydrostatic_bulk_modulus_GPa": 153, "bulk_modulus_bounds_GPa": [153, 153], "shear_modulus_bounds_GPa": [81.8, 83.7], "universal_anisotropy_index": 0.12, "bulk_over_shear_modulus": 1.85, "young_moduli_along_x_y_z_GPa": [184, 192, 237], "linear_compressibilities_along_x_y_z_per_TPa": [2.12, 2.21, 2.19], "longitudinal_sound_speed_km_per_s": 6.0, "transverse_sound_speed_km_per_s": 3.36, "mean_sound_speed_km_per_s": 3.74, "debye_temperature_K": 462, "minimum_lattice_thermal_conductivity_W_per_m_K": 1.2}, "structure": {"cell": {"a": 5.799, "b": 5.867, "c": 10.051, "beta": 125.05}, "sites": [["Sr", "4e", 0.2577, 0.035, 0.7497], ["Ho", "2a", 0, 0, 0], ["Ta", "2d", 0.5, 0, 0.5], ["O", "4e", 0.1856, 0.0224, 0.2647], ["O", "4e", 0.2672, 0.6989, 0.0403], ["O", "4e", 0.3472, 0.2261, 0.0436]], "relaxed_in": "r²SCAN", "starting_structure": "a calculated one from the Materials Project"}, "ground_state": {"method": "r²SCAN", "program": "our DFT code", "energy_above_hull_meV_per_atom": 0, "magnetic_order_without_4f_moments": "none"}, "run_times": {"this_property": ["Our DFT code, r²SCAN relaxation in a fixed cell for the elastic constants, 9 runs (20 atoms, 72 k-points): from 12 s (2 steps) to 28 s (5 steps) on 16 vCPUs (AMD EPYC), summing to 3.0 min."]}}